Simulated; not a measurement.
{"formula": "EuSeO4", "space_group": "Cmcm", "property": "Mössbauer parameters", "of": {"nucleus": "151Eu"}, "method": {"name": "r²SCAN", "program": "dft", "known_error": "In our tests its isomer shifts missed 26 measured ones by 1.3 mm/s on average, of a range of 14."}, "notes": ["The parameters are for atoms at rest. Velocities are for the γ ray of 21.54 keV. The coupling is eQVzz, for the ground level's tabulated quadrupole moment Q of +903 mb (Stone, IAEA, INDC(NDS)-0833, 2021).", "The isomer shift is against EuF₃, from the density at the nucleus by a straight line that is fitted to the measured shifts of 26 sites. It spreads the shifts of Eu(II) about half as widely again as they are measured. For Eu(III) it has held only in oxides and a fluoride. Beside Cl and Br, r²SCAN left that ion partly divalent, and its shift 4 mm/s too low. We haven't compared this nucleus's calculated couplings with measured ones.", "Spin–orbit coupling is left out, which can move the gradients at and beside Eu. In our tests it moved some heavy elements' by next to nothing, and Bi's in Bi₂Se₃ by over half.", "The gradients are those of the magnetic state, whose order, uneven filling of the orbitals or slight distortion can give a site a gradient or an asymmetry that the structure's symmetry forbids.", "In a metal, Eu that is really trivalent or of intermediate valence can come out too nearly divalent, with a shift that is several mm/s too low.", "The line was fitted to shifts from −13.6 to +0.8 mm/s, so one outside that range may be further off.", "The remaining notes are on the crystal's structure and ground state.", "r²SCAN can make the volume of a compound of divalent Eu 5% too small.", "r²SCAN can choose the wrong magnetic order in a metal."], "caution": "The crystal's structure or ground state is in some doubt; see the notes after the results.", "values": {"sites": {"Eu": {"isomer_shift_mm_per_s": -13.8, "quadrupole_coupling_mm_per_s": -25.82, "Vzz_1e21_V_per_m2": -20.5, "asymmetry": 0.04, "Vzz_axis": "at 43° to its shortest bond (to O)"}}}, "structure": {"cell": {"a": 5.695, "b": 8.231, "c": 8.318}, "sites": [["Eu", "4a", 0, 0, 0], ["Se", "4c", 0, 0.3943, 0.25], ["O", "8f", 0, 0.2917, 0.0799], ["O", "8g", 0.2429, 0.5065, 0.25]], "relaxed_in": "r²SCAN", "starting_structure": "a calculated one from the Materials Project"}, "ground_state": {"method": "r²SCAN", "program": "dft", "energy_above_hull_meV_per_atom": 119, "magnetic_order": "ferromagnetic", "kind_of_order_is_decided_in_this_method": false}, "notes_on_the_results": {"notes": ["No hyperfine field is given, since in our tests at Eu and Gd its contact part was 3 to 8 times the whole measured field.", "The remaining notes are on the crystal's structure and ground state.", "Another structure of this formula, one built by analogy with a form of CaSeO₄, in space group I4_1/a, lies 63 meV per atom below the crystal.", "Going by its formulas, the lowest mixture of competing phases holds more trivalent Eu than the crystal does. r²SCAN binds that ion too weakly, and so puts the crystal too low against that mixture.", "The magnetic order is undecided, since the lowest states are too close to rank with confidence.", "r²SCAN puts europium's filled 4f states too high, which often closes a gap, and then makes its magnetic order unreliable. In that functional the crystal's electrons nearly fill whole bands, so the real one may well be a semiconductor."]}, "run_times": {"this_property": ["r²SCAN single point with electric field gradients, 2 runs (12 atoms, spin-polarised): 27 s (968 k-points) and 44 s (500 k-points) on 16 vCPUs."]}}